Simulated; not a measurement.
{"formula": "TiNbPt6", "space_group": "P4/mmm", "property": "magnetic ordering temperature, exchange couplings and magnons", "method": {"name": "r²SCAN linear response, with a classical Monte Carlo", "program": "The DFT code and UppASD 6.0.2"}, "notes": ["The spins are turned slightly, with all the electrons free to relax, and the energy is mapped on E = −Σ J e·e over pairs of unit vectors, so a positive J favours parallel spins.", "The Curie–Weiss temperature is much rougher than an ordering temperature, and can have the wrong sign where couplings compete.", "A coupling's neighbours are the number of such pairs that an atom of its first site has, on average.", "The values leave out spin–orbit coupling."], "caution": "Some of these results are doubtful; see the notes after them.", "structure": {"cell": {"a": 3.948, "c": 7.901}, "sites": [["Ti", "1a", 0, 0, 0], ["Nb", "1b", 0, 0, 0.5], ["Pt", "1c", 0.5, 0.5, 0], ["Pt", "1d", 0.5, 0.5, 0.5], ["Pt", "4i", 0, 0.5, 0.2483]], "relaxed_in": "r²SCAN", "starting_structure": "a calculated one from the Alexandria database"}, "values": {"neel_temperature_K": 109, "mean_field_temperature_K": 138, "curie_weiss_temperature_K": 124, "model_keeps_the_order": true, "magnon_bandwidth_meV": 273, "fastest_magnon_speed_km_per_s": 20, "mean_spins_with_what_they_induce_μB": {"Ti": 0.38, "Nb": 0.45}, "chief_couplings": [{"pair": "Ti–Ti", "distance_Å": 3.95, "neighbours": 4, "spins": "opposed", "J_meV": -0.82}, {"pair": "Ti–Ti", "distance_Å": 7.9, "neighbours": 2, "spins": "parallel", "J_meV": 1.55}, {"pair": "Ti–Ti", "distance_Å": 7.9, "neighbours": 4, "spins": "parallel", "J_meV": 0.73}, {"pair": "Nb–Nb", "distance_Å": 3.95, "neighbours": 4, "spins": "opposed", "J_meV": -0.18}, {"pair": "Nb–Nb", "distance_Å": 5.58, "neighbours": 4, "spins": "parallel", "J_meV": 4.88}, {"pair": "Nb–Nb", "distance_Å": 7.9, "neighbours": 2, "spins": "parallel", "J_meV": 1.26}, {"pair": "Nb–Nb", "distance_Å": 7.9, "neighbours": 4, "spins": "parallel", "J_meV": 0.66}, {"pair": "Ti–Nb", "distance_Å": 3.95, "neighbours": 2, "spins": "opposed", "J_meV": -0.41}, {"pair": "Ti–Nb", "distance_Å": 5.59, "neighbours": 8, "spins": "parallel", "J_meV": 2.51}, {"pair": "Ti–Nb", "distance_Å": 6.84, "neighbours": 8, "spins": "opposed", "J_meV": -0.63}]}, "ground_state": {"method": "r²SCAN", "program": "dft", "energy_above_hull_meV_per_atom": 80, "magnetic_order": "antiferromagnetic", "kind_of_order_is_decided_in_this_method": false}, "notes_on_the_results": {"notes": ["In this calculation it is a metal.", "All of one atom's couplings add up to: Ti +29.1, Nb +40.6 meV. In such a sum each counts as positive where it favours this order. The model fades them out between 12 and 24 Å, and each sum is of the faded ones, though the chief couplings are given whole. In the model, parallel spins lie 2.3 meV per spin above this order, with the structure held.", "In the model this order is stable against every small turn, so no spiral, canting or other order lies lower.", "Moments this small change their size as they turn, which the model leaves out, so the temperatures may be wrong by a factor of two or more. Couplings that oppose this order cancel 32% of those that favour it. The Monte Carlo's figure is sensitive to errors in that share.", "The magnons are from linear spin-wave theory without anisotropy. The higher magnons would be broadened by the electrons' spin flips. The model holds these small moments at a fixed size, so its magnons may be far off.", "The response is on a k-mesh of 567 points, with a smearing of 0.1 eV.", "A metal's distant couplings converge slowly. In our test on 142 metals of up to 16 atoms, by the force theorem, a k-mesh 1.5 times as fine, with the couplings faded out by 36 Å, changed the mean-field temperature by a median 1%. It changed those stiffnesses and magnon speeds that we would give as values by a median 3%, and one in ten by over 14%, and it reversed the order's stability against small turns in 9 of the metals.", "The remaining notes are on the crystal's structure and ground state.", "The magnetic order is undecided, since the lowest states are too close to rank with confidence. DFT often gives a metal weak moments that the real one lacks, so this one's may not be real."]}, "run_times": {"this_property": ["r²SCAN single point (16 atoms, 64 k-points, spin-polarised, light settings): 13 s on 4 vCPUs (AMD EPYC).", "r²SCAN single point with exchange couplings (16 atoms, 567 k-points, spin-polarised): 8.1 min on 16 vCPUs (Intel Xeon).", "UppASD, classical Heisenberg Monte Carlo temperature scan with the model's ground state and spin waves (4 spins and 1,848 couplings per cell, supercells of some thousands of spins): 6.9 min on 2 vCPUs (AMD EPYC).", "Together these used 2.4 vCPU-hours."]}}